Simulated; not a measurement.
{"material": "amorphous SiO₂/largely crystalline HfO₂ with an oxide layer of 50% Li and 50% Ta", "family": "dipole layers between amorphous silica and largely crystalline hafnia", "design": {"dopant": "Li", "codopant": "Ta", "share": 50}, "added_cations_1e14_per_cm2": {"Li": 3.63, "Ta": 3.63}, "method": "Learned potentials made this structure. NEP89 quenched the two films, and PET-MAD relaxed them, and then, with every mass set to 25 u, melted the middle of the stack at 5000 K, held it at 3200 K for 4.5 ps, cooled it to 1400 K in 9 ps and then to 100 K, and relaxed it. r²SCAN at 500 eV (PAW, Γ point, dipole correction) then relaxed it for up to 12 steps, towards 0.12 eV/Å. Atoms tagged 0 stayed where the potentials put them, and those tagged 2 moved as one body. The undoped stacks' and crystalline oxides' values were calculated beforehand in the DFT code, with the same PAW files. A threshold shift is the vacuum step of a blank, which is the same stack with a layer of HfO₂, less this stack's.", "check_against_measurements": "This method missed its check: for six elements, differences between mean shifts were 0.32 V off, where 0.25 was allowed and predicting no change gives 0.44. That supports a large change's direction, and not its size. The other quantities are unchecked. No measured shift was compared for Li.", "limits": "There is no silicon channel, gate metal or fixed charge, and the layer was put at the interface by hand. The potentials have no explicit long-range electrostatics. PET-MAD's energies favour large dipoles more than r²SCAN's do, so it probably exaggerates differences between layers. The slab's free faces can set its gap. The melt's height is fixed by an assumed volume for each oxide, which the added thickness mostly repeats.", "note": "This is one small glass. Its step scatters from glass to glass by 0.6 to 1.2 V, depending on the layer, so only the mean of many is a prediction. A state's shares are as the DFT code divides it among the atoms, and another division would give other shares.", "zero_of_the_shifts": "The blank only adds HfO₂ to HfO₂, which should shift nothing, yet its vacuum step lies 0.26 ± 0.05 V from that of the stack with no layer, for an unknown cause. So the zero of these shifts is unsure by about that much, and those from the blank were mostly more negative than the measured ones.", "threshold_shift_of_all_cells_V": {"mean": -0.584, "standard_error": 0.069, "cells": 128, "mean_from_the_stack_with_no_layer": -0.319}, "r2SCAN": {"vacuum_step_hafnia_less_silica_eV": -1.282, "slab_gap_eV": 4.019, "highest_filled_state_shares": {"Si": 0.0, "O": 0.95, "Hf": 0.05, "Li": 0.0, "Ta": 0.0}, "lowest_empty_state_shares": {"Si": 0.03, "O": 0.35, "Hf": 0.01, "Li": 0.01, "Ta": 0.61}, "threshold_shift_V": -0.74, "largest_force_left_eV_per_angstrom": 0.095, "dopants": {"Li": {"effective_coordination_number": 3.23, "oxygen_bond_angstrom": 1.959, "share_of_its_oxygens_on_Si": 0.46, "share_of_its_oxygens_on_Hf": 0.46}, "Ta": {"effective_coordination_number": 4.62, "oxygen_bond_angstrom": 1.903, "share_of_its_oxygens_on_Si": 0.41, "share_of_its_oxygens_on_Hf": 0.35}}, "Si_O_Si_bridges": 44, "oxygens_on_one_Si": 9, "O_O_bonds": 0}, "structure_from_the_learned_potentials": {"cell_angstrom": [10.5, 10.5, 29.0], "elements": "Si O Si O Si O Si Si O O O Si O Si O O O Si O O O O Si O Si O O O O Si O O O O O O Si Si Si Si Si O O O O O Si O O O O O O O O O Si O O O Si Si O O O Si O Si O O Si Si O O Hf Hf O O Hf O Hf O O O O Hf Hf O Hf O Hf O O Hf O O O O O Hf O Hf O O O O Hf O O O O Hf O O Hf O O Hf Hf O O Hf O Hf Hf O Hf O O O Hf O O O Hf O O O O O O Hf Hf O O O O O Li Li O Ta O Li O O O O Ta O Ta O Li Ta", "tags": "01010000111111011111110110011001001011101000011110000010000101001101001012122112212112211222111221112121111122121111221112221212122122122212122211111111111111111111", "positions_angstrom": [[3.743, 9.258, 7.54], [4.671, 4.179, 10.954], [0.996, 9.025, 6.699], [4.159, 6.774, 10.846], [5.669, 6.847, 7.706], [3.729, 0.395, 7.754], [1.188, 6.043, 6.379], [9.689, 3.949, 6.148], [9.155, 2.138, 13.949], [2.859, 0.295, 12.515], [0.826, 10.142, 10.616], [8.719, 0.827, 9.514], [2.326, 5.068, 11.77], [1.417, 3.842, 11.083], [6.398, 7.084, 9.131], [2.345, 8.286, 11.65], [5.143, 3.012, 14.114], [9.492, 7.516, 11.811], [0.322, 4.549, 10.132], [8.969, 1.479, 10.946], [1.264, 10.025, 14.58], [4.681, 1.567, 11.155], [3.985, 4.706, 6.501], [8.64, 3.571, 12.055], [5.023, 1.488, 14.673], [5.349, 4.508, 5.575], [6.988, 3.467, 7.408], [7.203, 5.408, 11.018], [0.599, 2.952, 12.127], [10.188, 5.199, 8.814], [9.614, 4.097, 7.775], [10.425, 0.652, 12.738], [8.946, 6.193, 9.098], [3.477, 3.138, 6.739], [10.465, 7.673, 10.474], [4.702, 2.614, 8.821], [5.544, 4.594, 14.26], [10.472, 9.112, 9.688], [4.129, 2.805, 10.302], [4.295, 1.884, 7.436], [8.023, 4.972, 12.362], [2.595, 9.152, 6.391], [4.532, 5.652, 7.751], [8.241, 4.316, 5.442], [0.747, 9.041, 8.309], [2.5, 2.921, 10.287], [3.96, 5.406, 11.709], [8.958, 9.702, 9.573], [10.3, 4.899, 16.067], [8.18, 1.117, 6.404], [0.695, 7.567, 6.032], [9.844, 1.242, 8.414], [0.072, 10.287, 6.21], [0.232, 5.026, 5.562], [4.615, 9.425, 11.145], [2.716, 5.594, 5.976], [6.854, 4.629, 6.257], [5.634, 1.477, 6.624], [7.288, 1.22, 8.815], [7.041, 4.916, 13.667], [9.772, 1.103, 6.762], [9.588, 2.248, 12.297], [5.046, 8.304, 7.204], [3.22, 8.6, 8.933], [8.035, 7.784, 11.129], [7.644, 6.615, 10.029], [6.85, 6.189, 6.767], [3.58, 8.285, 10.56], [0.929, 5.877, 7.99], [10.278, 2.436, 5.964], [4.417, 0.272, 12.054], [7.044, 1.832, 7.319], [6.589, 9.994, 17.861], [3.015, 3.107, 21.545], [5.482, 1.466, 18.012], [1.766, 6.599, 23.131], [5.869, 4.853, 23.555], [8.568, 9.977, 15.06], [2.809, 10.126, 19.399], [0.62, 4.85, 23.558], [1.767, 3.101, 23.131], [4.173, 1.3, 19.798], [8.264, 3.1, 21.545], [9.371, 1.374, 19.897], [9.366, 4.806, 19.905], [9.678, 8.349, 22.027], [7.016, 3.102, 23.132], [4.202, 6.666, 17.932], [2.82, 3.101, 19.394], [0.622, 8.35, 23.552], [4.429, 8.353, 22.027], [5.544, 10.103, 21.742], [4.174, 4.853, 19.792], [5.455, 4.896, 17.932], [4.532, 5.489, 13.247], [0.622, 1.352, 23.554], [8.263, 6.604, 21.545], [9.338, 3.107, 17.965], [4.007, 10.158, 17.704], [5.491, 8.303, 18.299], [3.063, 4.855, 23.503], [8.029, 6.603, 19.43], [0.292, 6.598, 21.742], [6.643, 3.167, 17.781], [4.165, 8.42, 19.868], [1.474, 10.146, 17.57], [7.979, 10.121, 19.464], [1.626, 4.894, 19.686], [0.294, 3.102, 21.741], [3.013, 10.101, 21.544], [9.292, 6.056, 12.538], [9.679, 4.849, 22.028], [1.669, 6.199, 17.511], [6.851, 4.91, 19.541], [0.125, 1.432, 18.224], [1.664, 8.3, 19.364], [8.314, 1.355, 23.503], [1.765, 10.1, 23.128], [0.036, 8.462, 18.158], [1.636, 1.26, 19.626], [4.157, 3.108, 17.876], [9.679, 1.352, 22.027], [5.871, 1.351, 23.557], [7.015, 6.602, 23.13], [7.937, 3.146, 19.422], [3.064, 8.352, 23.502], [2.829, 6.53, 19.391], [3.063, 1.353, 23.496], [9.372, 8.41, 19.899], [8.31, 4.853, 23.5], [4.429, 4.853, 22.028], [0.158, 8.102, 16.134], [8.314, 8.352, 23.503], [8.263, 10.103, 21.546], [0.132, 4.731, 18.26], [5.543, 3.102, 21.743], [3.014, 6.602, 21.545], [5.872, 8.354, 23.554], [6.854, 1.371, 19.55], [0.29, 10.1, 21.741], [9.599, 6.616, 18.125], [4.431, 1.352, 22.026], [7.017, 10.102, 23.132], [5.542, 6.604, 21.74], [6.702, 6.727, 17.811], [10.357, 8.401, 12.857], [6.86, 8.339, 19.772], [3.513, 8.539, 15.576], [9.481, 3.216, 15.688], [1.578, 6.709, 12.613], [5.293, 0.45, 13.416], [9.95, 0.516, 14.7], [5.302, 5.112, 15.767], [7.147, 10.296, 16.073], [9.411, 10.142, 18.012], [1.983, 6.368, 14.402], [3.518, 1.091, 15.25], [5.946, 1.218, 15.954], [0.86, 6.414, 15.824], [1.367, 3.092, 17.957], [2.69, 10.058, 15.987], [10.458, 1.503, 16.18], [3.826, 6.668, 14.981], [1.266, 9.795, 12.421]]}, "structure_after_r2SCAN": {"cell_angstrom": [10.5, 10.5, 29.0], "elements": "Si O Si O Si O Si Si O O O Si O Si O O O Si O O O O Si O Si O O O O Si O O O O O O Si Si Si Si Si O O O O O Si O O O O O O O O O Si O O O Si Si O O O Si O Si O O Si Si O O Hf Hf O O Hf O Hf O O O O Hf Hf O Hf O Hf O O Hf O O O O O Hf O Hf O O O O Hf O O O O Hf O O Hf O O Hf Hf O O Hf O Hf Hf O Hf O O O Hf O O O Hf O O O O O O Hf Hf O O O O O Li Li O Ta O Li O O O O Ta O Ta O Li Ta", "tags": "01010000111111011111110110011001001011101000011110000010000101001101001012122112212112211222111221112121111122121111221112221212122122122212122211111111111111111111", "positions_angstrom": [[3.743, 9.258, 7.54], [4.688, 4.199, 10.909], [0.996, 9.025, 6.699], [4.148, 6.793, 10.78], [5.669, 6.847, 7.706], [3.729, 0.395, 7.754], [1.188, 6.043, 6.379], [9.689, 3.949, 6.148], [9.035, 2.13, 13.829], [2.869, 0.32, 12.443], [0.823, 10.173, 10.577], [8.714, 0.824, 9.5], [2.343, 5.081, 11.724], [1.426, 3.85, 11.073], [6.398, 7.084, 9.131], [2.351, 8.323, 11.624], [5.087, 3.083, 13.965], [9.482, 7.554, 11.805], [0.334, 4.552, 10.121], [8.942, 1.513, 10.909], [1.215, 10.097, 14.478], [4.708, 1.582, 11.124], [3.985, 4.706, 6.501], [8.675, 3.642, 11.976], [4.969, 1.573, 14.55], [5.349, 4.508, 5.575], [6.988, 3.467, 7.408], [7.182, 5.457, 11.026], [0.599, 2.991, 12.133], [10.188, 5.199, 8.814], [9.614, 4.097, 7.775], [10.416, 0.695, 12.663], [8.946, 6.193, 9.098], [3.477, 3.138, 6.739], [10.47, 7.686, 10.475], [4.702, 2.614, 8.821], [5.512, 4.651, 14.169], [10.47, 9.124, 9.682], [4.133, 2.817, 10.293], [4.295, 1.884, 7.436], [8.022, 5.008, 12.347], [2.595, 9.152, 6.391], [4.532, 5.652, 7.751], [8.241, 4.316, 5.442], [0.747, 9.041, 8.309], [2.504, 2.914, 10.291], [3.97, 5.431, 11.64], [8.952, 9.702, 9.559], [10.181, 4.975, 15.864], [8.18, 1.117, 6.404], [0.695, 7.567, 6.032], [9.844, 1.242, 8.414], [0.072, 10.287, 6.21], [0.232, 5.026, 5.562], [4.646, 9.429, 11.115], [2.716, 5.594, 5.976], [6.854, 4.629, 6.257], [5.634, 1.477, 6.624], [7.288, 1.22, 8.815], [7.043, 4.924, 13.65], [9.772, 1.103, 6.762], [9.576, 2.288, 12.234], [5.046, 8.304, 7.204], [3.22, 8.6, 8.933], [8.036, 7.821, 11.108], [7.649, 6.637, 10.026], [6.85, 6.189, 6.767], [3.587, 8.306, 10.541], [0.929, 5.877, 7.99], [10.278, 2.436, 5.964], [4.431, 0.282, 12.003], [7.044, 1.832, 7.319], [6.473, 10.076, 17.682], [2.866, 3.215, 21.345], [5.365, 1.575, 17.863], [1.617, 6.707, 22.932], [5.72, 4.962, 23.356], [8.429, 9.988, 14.877], [2.676, 10.228, 19.221], [0.47, 4.958, 23.358], [1.617, 3.209, 22.932], [4.038, 1.406, 19.615], [8.115, 3.209, 21.346], [9.236, 1.482, 19.7], [9.236, 4.905, 19.698], [9.529, 8.457, 21.828], [6.867, 3.21, 22.932], [4.067, 6.77, 17.734], [2.681, 3.208, 19.199], [0.473, 8.458, 23.352], [4.279, 8.461, 21.827], [5.394, 10.211, 21.542], [4.032, 4.961, 19.602], [5.333, 4.993, 17.798], [4.545, 5.569, 13.159], [0.472, 1.46, 23.355], [8.114, 6.712, 21.345], [9.213, 3.2, 17.755], [3.902, 10.286, 17.538], [5.377, 8.395, 18.126], [2.913, 4.963, 23.304], [7.905, 6.705, 19.233], [0.143, 6.706, 21.542], [6.516, 3.275, 17.624], [4.029, 8.527, 19.672], [1.376, 10.23, 17.388], [7.852, 10.214, 19.268], [1.488, 5.01, 19.474], [0.145, 3.21, 21.542], [2.864, 10.209, 21.344], [9.272, 6.109, 12.55], [9.53, 4.958, 21.829], [1.522, 6.332, 17.304], [6.722, 5.015, 19.38], [-0.001, 1.533, 18.045], [1.527, 8.399, 19.18], [8.164, 1.463, 23.303], [1.616, 10.208, 22.929], [-0.087, 8.56, 17.958], [1.502, 1.359, 19.441], [4.03, 3.203, 17.701], [9.53, 1.46, 21.828], [5.722, 1.46, 23.357], [6.866, 6.71, 22.931], [7.818, 3.246, 19.232], [2.914, 8.46, 23.302], [2.687, 6.64, 19.19], [2.914, 1.461, 23.297], [9.24, 8.509, 19.693], [8.161, 4.961, 23.3], [4.279, 4.961, 21.828], [0.0, 8.205, 15.94], [8.165, 8.46, 23.304], [8.114, 10.211, 21.346], [-0.001, 4.829, 18.05], [5.393, 3.21, 21.543], [2.864, 6.71, 21.345], [5.722, 8.462, 23.355], [6.73, 1.466, 19.376], [0.141, 10.209, 21.542], [9.469, 6.714, 17.92], [4.282, 1.46, 21.826], [6.868, 10.21, 22.933], [5.393, 6.712, 21.541], [6.58, 6.825, 17.634], [10.34, 8.455, 12.837], [6.727, 8.434, 19.599], [3.498, 8.667, 15.408], [9.392, 3.267, 15.509], [1.604, 6.727, 12.499], [5.297, 0.471, 13.367], [9.838, 0.512, 14.578], [5.213, 5.176, 15.654], [7.008, 10.344, 15.887], [9.292, 10.24, 17.82], [1.943, 6.474, 14.297], [3.451, 1.213, 15.099], [5.882, 1.328, 15.834], [0.706, 6.515, 15.62], [1.241, 3.192, 17.764], [2.66, 10.166, 15.852], [10.348, 1.563, 16.01], [3.774, 6.729, 14.967], [1.267, 9.833, 12.386]]}, "run_times": ["melt and quench of 2 cells with the learned potential PET-MAD, 64 runs (164 atoms): 1,994 to 6,087 s each on 4 vCPUs (AMD EPYC, Intel Xeon).", "r²SCAN relaxation, 128 runs (164 atoms): 133 to 857 s each on 16 vCPUs (AMD EPYC, Intel Xeon).", "HSE06 single point, 4 runs (164 atoms): 592 to 781 s each on 16 vCPUs (AMD EPYC, Intel Xeon)."]}